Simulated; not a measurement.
{"title": "H₂O replacing Br on (*N)₂(*NH)SiBr, on β-Si₃N₄(0001) with 6.0 NH₂ and 6.0 NH per nm²", "sort": "exchange of an end group", "process": "chemical etching, by neutral molecules or atoms in a vacuum, with no ions, light or solvent", "equation": "(*N)₂(*NH)SiBr + H₂O(g) → (*N)₂(*NH)Si(OH) + HBr(g)", "notation": "A star marks an atom that is bound to the rest of the solid, a dot a dangling bond, and (g) one molecule or atom in the gas.", "surface": "β-Si₃N₄(0001) with 6.0 NH₂ and 6.0 NH per nm². On the reacting Si atom, Br took the place of NH₂.", "molecules": ["H₂O, water"], "series": [{"series": "A molecule breaks one of a surface atom's bonds (the proton's relay: none; the surface: β-Si₃N₄(0001) with 6.0 NH₂ and 6.0 NH per nm²; the site: 1; the bond: to Br; the atom's end groups: Br; the atom's bonds to the solid: 3)", "what_changes": "the etchant", "here": "H₂O"}, {"series": "A molecule breaks one of a surface atom's bonds (the etchant: H₂O; the proton's relay: none; the surface: β-Si₃N₄(0001) with 6.0 NH₂ and 6.0 NH per nm²; the site: 1; the atom's bonds to the solid: 3; the kind of bond: an end group's)", "what_changes": "the atom's end groups", "here": "Br, bond to Br"}, {"series": "A molecule breaks one of a surface atom's bonds (the etchant: H₂O; the proton's relay: none; the atom's end groups: Br; the atom's bonds to the solid: 3; the kind of bond: an end group's)", "what_changes": "the surface and its site", "here": "β-Si₃N₄(0001) with 6.0 NH₂ and 6.0 NH per nm²; site 1; (*N)₂(*NH)SiBr; bond to Br"}, {"series": "A molecule breaks one of a surface atom's bonds (the etchant: H₂O; the proton's relay: none; the surface: β-Si₃N₄(0001) with 6.0 NH₂ and 6.0 NH per nm²; the site: 1; the bond: to X; the atom's end groups: X; the atom's bonds to the solid: 3)", "what_changes": "the halogen X", "here": "Br"}], "method": {"slab": "The slab was cut from the bulk crystal, with five atomic planes. Its lowest layers are held at the bulk's places, and their cut bonds are capped with H. Its top was annealed with the learned potential PET-MAD-S 1.6, and r²SCAN+rVV10 then chose among several forms. For this record DFT relaxed all but the 60 held atoms of the slab's 157 (Si₄₅N₆₈H₄₃Br), in a periodic cell of 13.16 by 13.16 Å at 120° (1.50 nm²) that is 25 Å high. The cell's sides and the held atoms' places were set beforehand, with our DFT code, another plane-wave PAW code.", "dft": "Plane-wave PAW DFT in VASP 6.6.1, with a cutoff of 500 eV, the Γ point alone, Gaussian smearing of 0.01 eV and a dipole correction. Each gas is one molecule in a box, at the same cutoff. The PAW datasets are VASP's Br_GW, H_GW, N_GW_new, O_GW_new and Si, whose projectors are applied in real space on slabs. Structures were converged on r²SCAN+rVV10's own forces, to 0.03 eV/Å unless a doubt says otherwise, by our optimiser, in which a learned potential only chooses the next point. Each energy is then a single point from a fresh start, with its total moment held at a whole number. Where a closed shell on a slab had orbitals that polarise easily, or a narrow gap, a start with opposed moments was tried too, and a triplet if that won, if the gap was narrow or, in r²SCAN+rVV10, if one atom had filled and empty levels close together. A molecule with a small gap was tried at other total moments. Other methods began from r²SCAN+rVV10's moments, and on a slab kept an open shell's total. The lowest state is given, and that search can miss a lower one. The values in HSE06-D3(BJ), rev-vdW-DF2 and RPBE are such single points on r²SCAN+rVV10's structures, and not those methods' own minima or saddles. RPBE has no dispersion term, so can put a state that dispersion binds, as it does a large adsorbed molecule, far too high. Short launches in RPBE start each run, seed its spins, and print the charges of r²SCAN+rVV10's orbitals, which they then hold still. Their energies and forces, of which VASP can warn, aren't used. HSE06's exact exchange is on VASP's coarser grid (PRECFOCK = Fast), which by an estimate puts about 1% of such cases off by 0.02 to 0.05 eV, or over 10% of a small value.", "search": "Paths were searched with the potential PET-MAD (PET-MAD-S 1.6, learned from r²SCAN without spin), with D3(BJ) added. From 1 choice of reacting atoms it relaxed 176 poses with the bonds half made, tried to climb from 30 of them to saddles, and drove the bonds from 16 other starts, and found 5 paths, repeats included. 2 of the lowest paths were then tried in DFT. The record gives one that runs downhill from the gas if there is one, and otherwise the lowest, preferring those without side reactions. Each saddle has a negative curvature in DFT, and was followed down on both sides. A lower path, or another reaction altogether, may exist. Any barrier between the gas and the path's start wasn't searched for in DFT. Beside those counts, a second search from 40 new starts, with another learned potential, offered DFT no further path. The lowest product was also sought by a second search, from new starts. DFT also relaxed an adsorbed form that an earlier search had met on this surface, for this step or another. That gave the adsorbed complex.", "clusters": "A value “on a cluster” is the slab's in HSE06-D3(BJ), plus the named method's less HSE06-D3(BJ)'s on H8BrN3OSi, which is cut from each structure around the reacting atoms, with H on its 5 cut bonds. A gas is its own cluster. Those runs are PySCF's, all-electron and scalar-relativistic (X2C), with density fitting and no counterpoise correction. The functionals are in x2c-TZVPPall with added diffuse functions, and the VV10 and rVV10 terms are evaluated on densities that were converged without them. CCSD(T) is on restricted Hartree–Fock orbitals in x2c-TZVPPall, with a frozen core, and without the empty natural orbitals that MP2 and HSE06 hardly fill. MP2 adds those orbitals and the step to x2c-QZVPPall with diffuse functions, without extrapolating. Whatever the cluster leaves out, such as most of a molecule's binding by dispersion, stays the hybrid's. As a test of the cut, the change from r²SCAN+rVV10 to HSE06-D3(BJ) in the barrier differs by 0.00 eV between cluster and slab, or 0% of that value. In six steps of deposition, ωB97M-V's values on a cluster lay a mean 0.07 eV (6%) from its values on the whole slab in our DFT code, mostly binding more, and 0.19 eV (25%) for one adsorption.", "zero_point_terms": "They are harmonic, from the vibrations of 9 atoms at and around the reacting bonds, with all the others held. DFT's are from central differences of 0.03 Å, which soften the turning of an X–H, so that a free H₂'s or HF's reads up to about 200i cm⁻¹. "}, "known_errors": ["Where 17 saddles from the same search were set against experiments, mostly for small molecules on silicon and metals, r²SCAN+rVV10's energy from the gas was off by 0.38 eV on average (70% of their mean size), and too low in 16. Against seven measured activation energies of eliminations from silanes, halodisilanes and germanes in the gas, r²SCAN+rVV10 with zero-point terms was off by 0.18 eV on average (8%), and missed our mark on the changes between like reactions (0.28 eV off, or about 100% of their mean size). On those molecules ωB97M-V (7%) and CCSD(T) (5%) met our marks. The highest step of one atom's removal didn't predict the measured activation energies of eight whole etches of Si and SiO₂, and missed our mark. Three of those, all by halogens or their atoms, had a stage for which no path to a stable product was found, and the other five were off by 0.8 eV on average (about 80%). These checks, and any counts of repeated searches, are from calculations in our DFT code, another code. The quickest 26 of 28 steps that were searched afresh in both codes had the same sort of outcome, though in one a search found only a part of the path. Their r²SCAN+rVV10 barriers and other energies differed by a mean 0.018 eV (under 2%), and by at most 0.05 eV but for two reaction energies (0.13 and 0.28 eV), whose searches probably found different products. The other 2 weren't compared.", "In a random 44 steps with a whole barrier, a harder search from another seed moved that by a mean 0.04 eV (3%), and lowered no highest saddle by over 0.05 eV, but in two it found only a barrier 0.3 or 0.5 eV (5 or 48%) higher. Of eight with a partial or stray path, it lowered one by 1.05 eV (75% of those barriers' mean). Of 11 with no barrier, it gave a saddle in one. ", "Energies are electronic ones, extrapolated to no smearing, with no zero-point, thermal or entropy terms and no spin–orbit coupling. They hold for this slab and coverage, and the slab's size wasn't varied for this case."], "doubts": ["The crystal's own narrow channels run straight through the slab, to its held back.", "Some of these results are doubtful; see the notes after them."], "reacting_bonds": {"mechanism_searched": "The reacting Si atom gains OH, and the Br atom from which it parts gains H.", "site_and_mechanism": "directly", "bonds_to_form": ["Si85–O158", "Br157–H159"], "bonds_to_break": ["O158–H159", "Si85–Br157"]}, "outcome": "Two saddles were found on the path.", "values": [{"quantity": "barrier", "definition": "The energy of saddle 1 less that of the adsorbed complex. It's the path's largest rise from a minimum to a later saddle. The path itself starts 0.12 eV above the latter, and no barrier between those two was calculated.", "eV": {"r²SCAN+rVV10": 1.51, "CCSD(T) on a cluster": 1.79, "HSE06-D3(BJ)": 1.58, "rev-vdW-DF2": 1.38, "RPBE": 1.16, "ωB97M-V on a cluster": 1.61}, "agreement": "The slab's 3 methods with dispersion span 0.20 eV, or 13% of r²SCAN+rVV10's value.", "zero_point_term_to_add_eV": {"r²SCAN+rVV10": -0.06}}, {"quantity": "saddle's energy from the gas", "definition": "The energy of saddle 1 less that of the reactants apart. It's negative where the saddle lies below the gas's level.", "eV": {"r²SCAN+rVV10": 0.96, "CCSD(T) on a cluster": 1.32, "HSE06-D3(BJ)": 1.1, "rev-vdW-DF2": 0.93, "RPBE": 1.12, "ωB97M-V on a cluster": 1.14}, "agreement": "The slab's 3 methods with dispersion agree on the sign, and span 0.17 eV, or 18% of r²SCAN+rVV10's value. RPBE, without dispersion, has the same sign as r²SCAN+rVV10.", "zero_point_term_to_add_eV": {"r²SCAN+rVV10": 0.04}}, {"quantity": "reverse barrier", "definition": "The energy of saddle 1 less that of the path's end. It's the largest such rise on the way back from the path's end.", "eV": {"r²SCAN+rVV10": 1.42, "CCSD(T) on a cluster": 1.64, "HSE06-D3(BJ)": 1.41, "rev-vdW-DF2": 1.29, "RPBE": 1.25, "ωB97M-V on a cluster": 1.45}, "agreement": "The slab's 3 methods with dispersion span 0.13 eV, or 9% of r²SCAN+rVV10's value.", "zero_point_term_to_add_eV": {"r²SCAN+rVV10": 0.04}}, {"quantity": "adsorption energy", "definition": "The energy of the adsorbed complex less that of the reactants apart. It's negative where the gas binds, before it reacts. Only places near the reacting sites were searched.", "eV": {"r²SCAN+rVV10": -0.55, "CCSD(T) on a cluster": -0.47, "HSE06-D3(BJ)": -0.48, "rev-vdW-DF2": -0.46, "RPBE": -0.05, "ωB97M-V on a cluster": -0.47}, "agreement": "The slab's 3 methods with dispersion agree on the sign, and span 0.09 eV, or 16% of r²SCAN+rVV10's value. RPBE, without dispersion, has the same sign as r²SCAN+rVV10.", "zero_point_term_to_add_eV": {"r²SCAN+rVV10": 0.1}}, {"quantity": "reaction energy", "definition": "The energy of the products apart less that of the reactants apart. It's negative where the step releases energy. The surface after was relaxed from this path's end, and may not be in its lowest form.", "eV": {"r²SCAN+rVV10": 0.01, "CCSD(T) on a cluster": 0.08, "HSE06-D3(BJ)": 0.19, "rev-vdW-DF2": 0.08, "RPBE": -0.04, "ωB97M-V on a cluster": 0.11}, "agreement": "The slab's 3 methods with dispersion agree on the sign, and span 0.18 eV.", "zero_point_term_to_add_eV": {"r²SCAN+rVV10": -0.05}}, {"quantity": "reaction energy to the lowest product found", "definition": "The same equation's energy, to the lowest product of a separate search over sites and conformers, which a learned potential proposed and DFT relaxed. No path to that product was calculated. This case's series take this value. Its route or site: directly. In it Si85 is bonded to O158, N99, N94 and N79; O158 is bonded to H160 and Si85.", "eV": {"r²SCAN+rVV10": -0.34, "HSE06-D3(BJ)": -0.18, "rev-vdW-DF2": -0.29, "RPBE": -0.36}, "agreement": "The slab's 3 methods with dispersion agree on the sign, and span 0.16 eV, or 47% of r²SCAN+rVV10's value. RPBE, without dispersion, has the same sign as r²SCAN+rVV10."}, {"quantity": "reaction energy before anything leaves", "definition": "The energy of the path's end less that of the reactants apart.", "eV": {"r²SCAN+rVV10": -0.46, "CCSD(T) on a cluster": -0.32, "HSE06-D3(BJ)": -0.3, "rev-vdW-DF2": -0.37, "RPBE": -0.13, "ωB97M-V on a cluster": -0.31}, "agreement": "The slab's 3 methods with dispersion agree on the sign, and span 0.16 eV, or 35% of r²SCAN+rVV10's value. RPBE, without dispersion, has the same sign as r²SCAN+rVV10.", "zero_point_term_to_add_eV": {"r²SCAN+rVV10": 0.0}}, {"quantity": "desorption energy of what leaves", "definition": "The energy of the products apart less that of the path's end. It includes the surface's relaxation afterwards, and no barrier to it was searched for. In r²SCAN+rVV10 its surface after the step lies 0.36 eV above the lowest product found, so a better way to the gas may need up to that much less.", "eV": {"r²SCAN+rVV10": 0.48, "CCSD(T) on a cluster": 0.4, "HSE06-D3(BJ)": 0.5, "rev-vdW-DF2": 0.44, "RPBE": 0.09, "ωB97M-V on a cluster": 0.42}, "agreement": "The slab's 3 methods with dispersion agree on the sign, and span 0.06 eV, or 12% of r²SCAN+rVV10's value. RPBE, without dispersion, has the same sign as r²SCAN+rVV10.", "zero_point_term_to_add_eV": {"r²SCAN+rVV10": -0.05}}], "rate_constants": {"about": "log₁₀ of rates in s⁻¹ over one saddle at one site, by harmonic transition-state theory. Each takes its method's energies, and r²SCAN+rVV10's quantum vibrations of the atoms that the zero-point terms cover, with those under 50 cm⁻¹ raised to that. The spread is that of the methods with dispersion. It isn't the whole error, since tunnelling, other paths, anharmonic motion and the other atoms' entropy are left out. None is given where a barrier is too low for the theory, or from a molecule that the method binds by under 3kT. They haven't been checked against measurements, and aren't rates of growth or etching.", "tables": [{"of": "From the gas over saddle 1. It's for a free site and an ideal gas at 1 Torr, and holds while adsorbed molecules mostly desorb again. None is given where they would mostly fill the site.", "rates": [{"celsius": 25, "log10_per_second": {"r²SCAN+rVV10": -13.7, "CCSD(T) on a cluster": -19.6, "HSE06-D3(BJ)": -16.0, "rev-vdW-DF2": -13.0, "RPBE": -16.3, "ωB97M-V on a cluster": -16.7}, "spread_in_decades": 6.6}, {"celsius": 250, "log10_per_second": {"r²SCAN+rVV10": -6.3, "CCSD(T) on a cluster": -9.7, "HSE06-D3(BJ)": -7.6, "rev-vdW-DF2": -5.9, "RPBE": -7.8, "ωB97M-V on a cluster": -8.0}, "spread_in_decades": 3.8}, {"celsius": 600, "log10_per_second": {"r²SCAN+rVV10": -2.2, "CCSD(T) on a cluster": -4.2, "HSE06-D3(BJ)": -3.0, "rev-vdW-DF2": -2.0, "RPBE": -3.1, "ωB97M-V on a cluster": -3.2}, "spread_in_decades": 2.2}]}, {"of": "From the adsorbed complex over saddle 1. The molecule can desorb instead, so this doesn't rank gases by how readily they react.", "rates": [{"celsius": 25, "log10_per_second": {"r²SCAN+rVV10": -11.2, "CCSD(T) on a cluster": -15.8, "HSE06-D3(BJ)": -12.4, "rev-vdW-DF2": -9.0, "RPBE": null, "ωB97M-V on a cluster": -12.9}, "spread_in_decades": 6.8}, {"celsius": 250, "log10_per_second": {"r²SCAN+rVV10": -0.3, "CCSD(T) on a cluster": -3.0, "HSE06-D3(BJ)": -1.0, "rev-vdW-DF2": 0.9, "RPBE": null, "ωB97M-V on a cluster": -1.3}, "spread_in_decades": 3.9}, {"celsius": 600, "log10_per_second": {"r²SCAN+rVV10": 5.5, "CCSD(T) on a cluster": 3.9, "HSE06-D3(BJ)": 5.1, "rev-vdW-DF2": 6.3, "RPBE": null, "ωB97M-V on a cluster": 4.9}, "spread_in_decades": 2.4}]}, {"of": "Backwards from the path's end over saddle 1. The molecule can desorb instead, so this doesn't rank gases by how readily they react.", "rates": [{"celsius": 25, "log10_per_second": {"r²SCAN+rVV10": -11.6, "CCSD(T) on a cluster": -15.2, "HSE06-D3(BJ)": -11.2, "rev-vdW-DF2": -9.4, "RPBE": null, "ωB97M-V on a cluster": -12.0}, "spread_in_decades": 5.8}, {"celsius": 250, "log10_per_second": {"r²SCAN+rVV10": -0.6, "CCSD(T) on a cluster": -2.7, "HSE06-D3(BJ)": -0.4, "rev-vdW-DF2": 0.7, "RPBE": null, "ωB97M-V on a cluster": -0.9}, "spread_in_decades": 3.4}, {"celsius": 600, "log10_per_second": {"r²SCAN+rVV10": 5.3, "CCSD(T) on a cluster": 4.0, "HSE06-D3(BJ)": 5.4, "rev-vdW-DF2": 6.0, "RPBE": null, "ωB97M-V on a cluster": 5.1}, "spread_in_decades": 2.0}]}]}, "notes": ["The first search's path had its top at +0.96 eV from the reactants apart in r²SCAN+rVV10, and a saddle at which none of the step's bonds was clearly changing. So the search was repeated from another seed. That gave a path whose saddles and end reach +0.96 eV, and whose reaction energy, with any further reactions, is -0.01 eV. It was less sound or not clearly better, so this record gives the first. The first's reaction energy is +0.01 eV."], "states": {"about": "All of these are r²SCAN+rVV10's, unless a key names another method. An atom's number is its place in the cell, and a bonded neighbour is any atom within about 1.3 times the sum of the covalent radii, which at a saddle can be a mere contact. Energies count from the surface before the step, with any arriving gas far away. An imaginary wavenumber is from DFT's curvature along a direction that the optimiser's model gave, so its size is roughly a lower limit. Stiff vibrations are the harmonic ones above 1300 cm⁻¹, of the atoms around the reacting bonds alone. A slab's gap and edges are those of the whole thin slab at its k-points, surface states and underside included, so they aren't the material's own. Where a molecule has no bound empty level, its LUMO is a state of its box. The dipole is the whole cell's, and is positive where its positive end is on top. Bader's charges are from VASP's smooth valence density, in basins that critic2 found, and in tests lay up to 0.23 e from those of our DFT code (about 6% of Si's, and 10% of H's). ", "in_order": [{"state": "the surface before the step", "is": "a minimum", "lengths_Å": {"Si85–Br157": 2.29}, "stiff_vibrations_per_cm": [3391], "bonded_neighbours_Å": {"Si85": "N99 1.69, N94 1.71, N79 1.72, Br157 2.29", "Br157": "Si85 2.29"}, "bader_charges_e": {"Si85": 3.0, "Br157": -0.74}, "gap_eV": {"r²SCAN+rVV10": 3.93, "HSE06-D3(BJ)": 4.42}, "band_edges_from_the_vacuum_eV": {"r²SCAN+rVV10": {"highest_filled": -4.57, "lowest_empty": -0.64}, "HSE06-D3(BJ)": {"highest_filled": -5.16, "lowest_empty": -0.74}}, "dipole_e_Å": 0.48}, {"state": "the arriving gas", "is": "a molecule of H₂O", "lengths_Å": {"O158–H159": 0.96}, "stiff_vibrations_per_cm": [1629, 3778, 3882], "bonded_neighbours_Å": {"O158": "H159 0.96, H160 0.96", "H159": "O158 0.96"}, "bader_charges_e": {"O158": -1.25, "H159": 0.62}, "homo_lumo_gap_eV": {"r²SCAN+rVV10": 7.19, "HSE06-D3(BJ)": 7.95}}, {"state": "the adsorbed complex", "is": "a minimum off the path, the lowest that was found with the gas whole, which may lie at another site", "energy_eV": -0.55, "lengths_Å": {"O158–H159": 0.98, "H160–N134": 1.88, "H159–N148": 1.94}, "stiff_vibrations_per_cm": [1680, 3367, 3426, 3513], "bonded_neighbours_Å": {"N134": "H138 1.02, H136 1.02, Si87 1.75", "N148": "H154 1.02, H151 1.02, Si91 1.75", "O158": "H159 0.98, H160 0.98", "H159": "O158 0.98", "H160": "O158 0.98"}, "bader_charges_e": {"N134": -1.61, "N148": -1.65, "O158": -1.34, "H159": 0.64, "H160": 0.64, "sum over the atoms from the gas": -0.06}, "gap_eV": {"r²SCAN+rVV10": 4.07, "HSE06-D3(BJ)": 4.62}, "dipole_e_Å": 0.2}, {"state": "the path's start", "is": "a minimum", "energy_eV": -0.43, "lengths_Å": {"Si85–O158": 4.15, "Br157–H159": 2.38, "O158–H159": 0.97, "Si85–Br157": 2.32}}, {"state": "saddle 1", "is": "a saddle", "energy_eV": 0.96, "lengths_Å": {"Si85–O158": 3.0, "Br157–H159": 2.2, "O158–H159": 0.99, "Si85–Br157": 4.0}, "angles_deg": {"H159–O158–Si85": 89, "Br157–Si85–O158": 51, "O158–H159–Br157": 165, "Si85–Br157–H159": 51}, "stiff_vibrations_per_cm": [1633, 3312, 3448, 3810], "bonded_neighbours_Å": {"Si85": "N99 1.65, N94 1.66, N79 1.67", "Br157": "none", "O158": "H160 0.96, H159 0.99", "H159": "O158 0.99"}, "bader_charges_e": {"Si85": 2.95, "Br157": -0.75, "O158": -1.29, "H159": 0.65}, "gap_eV": {"r²SCAN+rVV10": 2.76, "HSE06-D3(BJ)": 3.68}, "dipole_e_Å": -0.13}, {"state": "intermediate 1", "is": "a minimum", "energy_eV": -0.39, "lengths_Å": {"Si85–O158": 1.77, "Br157–H159": 1.82, "O158–H159": 1.1, "Si85–Br157": 4.38}}, {"state": "saddle 2", "is": "a saddle", "energy_eV": -0.35, "lengths_Å": {"Si85–O158": 1.71, "Br157–H159": 1.56, "O158–H159": 1.38, "Si85–Br157": 4.49}, "angles_deg": {"H159–O158–Si85": 146, "Br157–Si85–O158": 19, "O158–H159–Br157": 166, "Si85–Br157–H159": 9}, "stiff_vibrations_per_cm": [3382, 3727], "bonded_neighbours_Å": {"Si85": "N99 1.69, N79 1.71, N94 1.71, O158 1.71", "Br157": "H159 1.56", "O158": "H160 0.97, Si85 1.71", "H159": "Br157 1.56"}, "bader_charges_e": {"Si85": 3.12, "Br157": -0.48, "O158": -1.4, "H159": 0.39}, "gap_eV": {"r²SCAN+rVV10": 3.91, "HSE06-D3(BJ)": 4.44}, "dipole_e_Å": 0.27}, {"state": "the path's end", "is": "a minimum", "energy_eV": -0.46, "lengths_Å": {"Si85–O158": 1.69, "Br157–H159": 1.48, "O158–H159": 1.64, "Si85–Br157": 4.68}, "stiff_vibrations_per_cm": [1941, 3386, 3760], "bonded_neighbours_Å": {"Si85": "O158 1.69, N99 1.70, N79 1.71, N94 1.72", "Br157": "H159 1.48", "O158": "H160 0.97, Si85 1.69", "H159": "Br157 1.48"}, "bader_charges_e": {"Si85": 3.12, "Br157": -0.36, "O158": -1.42, "H159": 0.31}, "gap_eV": {"r²SCAN+rVV10": 3.83, "HSE06-D3(BJ)": 4.33}, "dipole_e_Å": 0.34}, {"state": "the surface after the step", "is": "a minimum", "lengths_Å": {"Si85–O158": 1.66}, "stiff_vibrations_per_cm": [3388, 3818], "bonded_neighbours_Å": {"Si85": "O158 1.66, N99 1.70, N79 1.72, N94 1.73", "O158": "H160 0.96, Si85 1.66"}, "bader_charges_e": {"Si85": 3.13, "O158": -1.46}, "gap_eV": {"r²SCAN+rVV10": 3.67, "HSE06-D3(BJ)": 4.16}, "band_edges_from_the_vacuum_eV": {"r²SCAN+rVV10": {"highest_filled": -4.24, "lowest_empty": -0.57}, "HSE06-D3(BJ)": {"highest_filled": -4.83, "lowest_empty": -0.67}}, "dipole_e_Å": 0.75}, {"state": "the leaving gas", "is": "a molecule of HBr", "lengths_Å": {"Br157–H159": 1.42}, "stiff_vibrations_per_cm": [2646], "bonded_neighbours_Å": {"Br157": "H159 1.42", "H159": "Br157 1.42"}, "bader_charges_e": {"Br157": -0.12, "H159": 0.12}, "homo_lumo_gap_eV": {"r²SCAN+rVV10": 6.78, "HSE06-D3(BJ)": 7.31}}]}, "structures": {"about": "Positions in Å of the reacting groups and the atoms that hold them, with the vacuum along +z. The minima and saddles are r²SCAN+rVV10's. The slab is periodic in its plane, so two bonded atoms may be printed a cell apart.", "the path's start": "N79 1.96 1.38 11.56; Si85 1.52 2.26 12.97; N94 2.19 3.81 13.16; N99 -0.17 2.43 12.94; Br157 2.01 1.25 14.99; O158 2.21 4.20 16.57; H159 2.14 3.34 16.11; H160 2.19 3.97 17.51", "saddle 1": "N79 2.00 1.40 11.52; Si85 1.49 2.39 12.77; N94 2.20 3.82 13.23; N99 -0.16 2.39 12.91; Br157 3.64 0.51 15.57; O158 0.70 1.66 15.57; H159 1.55 1.17 15.66; H160 0.71 2.27 16.32", "saddle 2": "N79 1.96 1.38 11.55; Si85 1.52 2.25 12.95; N94 2.19 3.81 13.18; N99 -0.17 2.44 12.93; Br157 3.77 0.10 16.19; O158 1.88 1.45 14.42; H159 2.80 0.70 15.12; H160 1.74 2.11 15.12", "the path's end": "N79 1.97 1.38 11.55; Si85 1.53 2.23 12.97; N94 2.19 3.80 13.18; N99 -0.15 2.40 12.94; Br157 1.90 -0.52 16.75; O158 2.04 1.43 14.37; H159 1.85 0.22 15.46; H160 2.31 2.10 15.01"}, "notes_on_the_results": {"doubts": ["At saddle 1 none of the step's own bonds is clearly forming or breaking: each is either well beyond a bond's length or little changed by the unstable mode, in which H160 moves most. So it's either a very loose saddle or that of another motion on the way, such as a group's turning. Values that rest on it are this path's, and a better path may lie lower."]}, "run_times": ["search for the step's paths with the learned potential PET-MAD and D3(BJ), 2 runs (160 atoms): 11,110 to 11,257 s each on 16 vCPUs (AMD EPYC, Intel Xeon).", "starts for a second search with the learned potential PET-MAD and D3(BJ), 2 runs (160 atoms): 455 to 586 s each on 8 vCPUs (AMD EPYC).", "searches for saddles and their ends with a learned potential, and not DFT, 2 runs (160 atoms): 175 to 206 s each on one shared H100.", "search for the lowest product with the learned potential PET-MAD and D3(BJ) (160 atoms): 865 s on 16 vCPUs (AMD EPYC).", "first guesses at the step's saddles with the learned potential PET-MAD and D3(BJ) (160 atoms): 495 s on 16 vCPUs (Intel Xeon).", "relaxations with a learned potential, and not DFT (158 atoms): 25 s on one shared H100.", "checks of the proposed structures with the learned potential PET-MAD and D3(BJ) (160 atoms): 42 s on 8 vCPUs (Intel Xeon).", "single points of a molecule or a capped cluster in HSE06-D3(BJ), ωB97M-V, r²SCAN+rVV10, in a triple-zeta basis, in PySCF, 8 runs (2 to 14 atoms): 9 to 85 s each on 8 vCPUs (AMD EPYC, Intel Xeon).", "CCSD(T) of a molecule or a capped cluster in a triple-zeta basis, with MP2 in a quadruple-zeta one, in PySCF, 4 runs (2 to 12 atoms): 6 to 103 s each on 8 vCPUs (AMD EPYC, Intel Xeon).", "CCSD(T) of a molecule or a capped cluster in a triple-zeta basis, with MP2 in a quadruple-zeta one, in PySCF, 4 runs (14 atoms): 134 to 173 s each on 16 vCPUs (AMD EPYC, Intel Xeon)."]}